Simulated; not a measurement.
{"title": "Zn(C₂H₅)₂(g) → ZnC₂H₅* + C₂H₅*, at two bonded surface atoms (bare Al and bare N) on AlN(11-20)", "sort": "dissociative adsorption", "process": "epitaxy on AlN from the vapour, or its doping, pretreatment or contamination", "equation": "Zn(C₂H₅)₂(g) → ZnC₂H₅* + C₂H₅*", "surface": "AlN(11-20): the unreconstructed a-plane. It is clean. The site is two bonded surface atoms (Al and N), which are bare. In the equation, * marks a group on the surface.", "molecules": ["diethylzinc"], "series": [{"series": "dissociative adsorption, as the reaction changes (crystal: AlN; face: (11-20); cover of the other sites: none; at two bonded surface atoms (bare Al and bare N))", "what_changes": "the reaction", "here": "Zn(C₂H₅)₂(g) → ZnC₂H₅* + C₂H₅*"}, {"series": "dissociative adsorption, as the crystal changes (reaction: Zn(C₂H₅)₂(g) → ZnC₂H₅* + C₂H₅*; face: (11-20); cover of the other sites: none; site: two bonded surface atoms)", "what_changes": "the crystal", "here": "AlN, at two bonded surface atoms (bare Al and bare N)"}, {"series": "dissociative adsorption, as the face changes (reaction: Zn(C₂H₅)₂(g) → ZnC₂H₅* + C₂H₅*; crystal: AlN; cover of the other sites: none)", "what_changes": "the face", "here": "(11-20), at two bonded surface atoms (bare Al and bare N)"}], "method": {"slab": "The slab has 5 atomic layers, and was built at the bulk's r²SCAN+rVV10 lattice constants. Its lowest layer is held, as is the underside's ending of H. The top's reconstruction and cover were chosen, and weren't tested against others. For this record DFT relaxed all but the 32 held atoms of the slab's 96 (Al₄₀N₄₀H₁₆), in a periodic cell of 10.75 by 9.95 Å at 90° (1.07 nm²) that is 25 Å high. Any DFT that went into making the slab beforehand, as for its lattice constants, was done in our DFT code, another plane-wave PAW code.", "dft": "Plane-wave PAW DFT in VASP 6.6.1, with a cutoff of 500 eV, a 2×2 mesh of k-points shifted from Γ by 0.5 and 0.5 of a step, Gaussian smearing of 0.02 eV and a dipole correction. Each gas is one molecule in a box, at the same cutoff. The PAW datasets are VASP's Al, C_GW_new, H_GW, N_GW_new and Zn_GW, whose projectors are applied in real space on slabs. Structures were converged on r²SCAN+rVV10's own forces, to 0.03 eV/Å unless a doubt says otherwise, by our optimiser, in which a learned potential only chooses the next point. Each energy is then a single point from a fresh start, with its total moment held at a whole number. Where a closed shell on a slab had orbitals that polarise easily, or a narrow gap, a start with opposed moments was tried too, and a triplet if that won, if the gap was narrow or, in r²SCAN+rVV10, if one atom had filled and empty levels close together. A molecule with a small gap was tried at other total moments. Other methods began from r²SCAN+rVV10's moments, and on a slab kept an open shell's total. The lowest state is given, and that search can miss a lower one. The values in HSE06-D3(BJ), rev-vdW-DF2 and RPBE are such single points on r²SCAN+rVV10's structures, and not those methods' own minima or saddles. RPBE has no dispersion term, so can put a state that dispersion binds, as it does a large adsorbed molecule, far too high. Short launches in RPBE start each run, seed its spins, and print the charges of r²SCAN+rVV10's orbitals, which they then hold still. Their energies and forces, of which VASP can warn, aren't used.", "search": "Paths were searched with the potential PET-MAD (PET-MAD-S 1.6, learned from r²SCAN without spin), with D3(BJ) added. From 2 choices of reacting atoms it relaxed 99 poses with the bonds half made, tried to climb from 16 of them to saddles, and drove the bonds from 26 other starts, and found 8 paths, repeats included. The choices were of these sorts: ZnC₂H₅ goes to the Al atom and C₂H₅ to the N atom; ZnC₂H₅ goes to the N atom and C₂H₅ to the Al atom. One of the lowest paths was then tried in DFT. A lower path, or another reaction altogether, may exist. Any barrier between the gas and the path's start wasn't searched for in DFT."}, "known_errors": ["This sort of step missed our check against measurements. Against 3 measured activation energies of hydrides' and HCl's sticking on Si(001) and Ge(001), with zero-point terms added and the lowest of our mechanisms for each, r²SCAN+rVV10 was off by 0.33 eV on average (98% of their mean size), and too low in each. On the same structures the error was 0.26 eV (77%) in HSE06-D3(BJ), 0.21 eV (62%) in rev-vdW-DF2, 0.19 eV (57%) in RPBE. An apparent activation energy of sticking is only a rough measure of the saddle's energy from the gas. These checks, and any counts of repeated searches, are from calculations in our DFT code, another code. On our DFT code's structures for 81 cases, VASP's barriers and energies differed from that code's by a mean 0.016 eV in r²SCAN+rVV10 (1.4% of their mean size), by 0.009 eV or less in HSE06-D3(BJ) and RPBE (under 1%), and by 0.031 eV in rev-vdW-DF2 (3%). In the 38 quickest of 64 cases that were repeated whole, r²SCAN+rVV10's values differed by a median 0.013 eV (1%). But three of those searches ended with another path or site, and had values up to fourfold, or 1.5 eV, apart.", "In 94 random steps of this kind, a second search with two to four times the tries found a path more than 0.1 eV lower, or one with no barrier, in 6, where barriers averaged 1.0 eV. Six slower ones hadn't ended, and neither search can find a mechanism that wasn't among its routes.", "In our DFT code, a finer k-mesh moved barriers and reaction energies by under 0.01 eV on average (under 1%), and by 0.17 eV at most.", "Energies are electronic ones, extrapolated to no smearing, with no zero-point, thermal or entropy terms and no spin–orbit coupling. They hold for this slab and coverage, and the slab's size wasn't varied for this case."], "reacting_bonds": {"site_and_mechanism": "ZnC₂H₅ goes to the N atom and C₂H₅ to the Al atom", "bonds_to_form": ["Zn97–N7", "C98–Al10"], "bonds_to_break": ["Zn97–C98"]}, "outcome": "No barrier was found along this path. DFT followed it downhill to the reacted state. It starts 0.35 eV below the reactants apart, with the gas's nearest atom 3.1 Å from one of the surface's. That took a rough scan of the bonds' lengths out of a shallow minimum, which rose by no more than 0.06 eV. The gas can also stay whole, as the adsorbed complex, and the barrier from that is unknown.", "values": [{"quantity": "barrier from the path's start to its end", "definition": "No saddle was found, in r²SCAN+rVV10. The other methods didn't test that.", "eV": {"r²SCAN+rVV10": 0.0}}, {"quantity": "adsorption energy", "definition": "The energy of the adsorbed complex less that of the reactants apart. It's negative where the gas binds, before it reacts. Only places near the reacting sites were searched.", "eV": {"r²SCAN+rVV10": -2.32, "HSE06-D3(BJ)": -2.47, "rev-vdW-DF2": -1.91, "RPBE": -0.52}, "agreement": "The slab's 3 methods with dispersion agree on the sign, and span 0.56 eV, or 24% of r²SCAN+rVV10's value. RPBE, without dispersion, has the same sign as r²SCAN+rVV10."}, {"quantity": "reaction energy", "definition": "The energy of the path's end less that of the reactants apart. It's negative where the step releases energy. The product is the minimum in which this path ends, and may not be the lowest.", "eV": {"r²SCAN+rVV10": -1.84, "HSE06-D3(BJ)": -1.96, "rev-vdW-DF2": -1.58, "RPBE": -0.33}, "agreement": "The slab's 3 methods with dispersion agree on the sign, and span 0.38 eV, or 21% of r²SCAN+rVV10's value. RPBE, without dispersion, has the same sign as r²SCAN+rVV10."}, {"quantity": "reaction energy to the lowest product found", "definition": "The same equation's energy, to the lowest product of a separate search over sites and conformers, which a learned potential proposed and DFT relaxed. No path to that product was calculated. This case's series take this value. Its route or site, before it relaxed: ZnC₂H₅ goes to the N atom and C₂H₅ to the Al atom. In it N7 is bonded to Al5, Zn97, Al25 and Al10; Al10 is bonded to N12, N24, N7 and C98; Zn97 is bonded to N7, C105 and Al9; C98 is bonded to H103, H104, C99 and Al10.", "eV": {"r²SCAN+rVV10": -1.98, "HSE06-D3(BJ)": -2.11, "rev-vdW-DF2": -1.72, "RPBE": -0.55}, "agreement": "The slab's 3 methods with dispersion agree on the sign, and span 0.39 eV, or 20% of r²SCAN+rVV10's value. RPBE, without dispersion, has the same sign as r²SCAN+rVV10."}], "notes": ["DFT's first path had no barrier, and ended on the surface, before anything left, at -1.84 eV from the reactants apart in r²SCAN+rVV10. It then tried the proposed paths whose products the potential put lower. That gave a path whose saddles and end reach -1.43 eV, and whose last energy, with any further reactions, is -1.84 eV. It was less sound or not clearly better, so this record gives the first. The first's last energy is -1.84 eV.", "HSE06-D3(BJ)'s exact exchange is on VASP's coarser grid (PRECFOCK = Fast). "], "states": {"about": "All of these are r²SCAN+rVV10's, unless a key names another method. An atom's number is its place in the cell, and a bonded neighbour is any atom within about 1.3 times the sum of the covalent radii, which at a saddle can be a mere contact. Energies count from the surface before the step, with any arriving gas far away. A slab's gap and edges are those of the whole thin slab at its k-points, surface states and underside included, so they aren't the material's own. Those points omit Γ, so they can overstate even the slab's gap, and serve only to compare states. Where a molecule has no bound empty level, its LUMO is a state of its box. The dipole is the whole cell's, and is positive where its positive end is on top. Bader's charges are from VASP's smooth valence density, in basins that critic2 found, and in tests lay up to 0.23 e from those of our DFT code (about 6% of Si's, and 10% of H's). ", "in_order": [{"state": "the surface before the step", "is": "a minimum", "bonded_neighbours_Å": {"N7": "Al5 1.78, Al10 1.79, Al25 1.85", "Al10": "N12 1.78, N7 1.79, N24 1.85"}, "bader_charges_e": {"N7": -2.34, "Al10": 2.34}, "gap_eV": {"r²SCAN+rVV10": 4.03, "HSE06-D3(BJ)": 4.75}, "band_edges_from_the_vacuum_eV": {"r²SCAN+rVV10": {"highest_filled": -6.06, "lowest_empty": -2.03}, "HSE06-D3(BJ)": {"highest_filled": -6.55, "lowest_empty": -1.8}}, "dipole_e_Å": 0.78}, {"state": "the arriving gas", "is": "a molecule of ZnC₄H₁₀", "lengths_Å": {"Zn97–C98": 1.93}, "bonded_neighbours_Å": {"Zn97": "C98 1.93, C105 1.93", "C98": "H103 1.10, H104 1.10, C99 1.53, Zn97 1.93"}, "bader_charges_e": {"Zn97": 0.75, "C98": -0.28}, "homo_lumo_gap_eV": {"r²SCAN+rVV10": 5.1, "HSE06-D3(BJ)": 5.47}}, {"state": "the adsorbed complex", "is": "a minimum off the path, the lowest that was found with the gas whole, which may lie at another site", "energy_eV": -2.32, "lengths_Å": {"Zn97–C98": 2.06, "Zn97–N7": 2.01, "C98–Al9": 2.22}, "bonded_neighbours_Å": {"N7": "Al5 1.83, Al10 1.85, Al25 1.93, Zn97 2.01", "Al9": "N11 1.82, N8 1.83, N23 1.93, C98 2.22", "Zn97": "N7 2.01, C105 2.04, C98 2.06", "C98": "H103 1.10, H104 1.11, C99 1.53, Zn97 2.06, Al9 2.22"}, "bader_charges_e": {"N7": -2.23, "Al9": 2.39, "Zn97": 0.92, "C98": -0.62, "sum over the atoms from the gas": -0.22}, "gap_eV": {"r²SCAN+rVV10": 3.69, "HSE06-D3(BJ)": 4.46}, "dipole_e_Å": 1.1, "other_bonds_since_the_reactants": "Al9–C98 and Al13–C105 formed"}, {"state": "the path's start", "is": "no minimum, but the point from which DFT's free relaxation began, as the potential's search placed it", "energy_eV": -0.35, "lengths_Å": {"Zn97–N7": 3.63, "C98–Al10": 3.87, "Zn97–C98": 1.94}}, {"state": "the path's end", "is": "a minimum", "energy_eV": -1.84, "lengths_Å": {"Zn97–N7": 1.86, "C98–Al10": 1.99, "Zn97–C98": 3.33}, "bonded_neighbours_Å": {"N7": "Al5 1.82, Al25 1.90, Al10 2.00, Zn97 1.86", "Al10": "N12 1.84, N24 1.92, N7 2.00, C98 1.99", "Zn97": "N7 1.86, C105 1.94, Al13 2.82", "C98": "H103 1.10, H104 1.10, C99 1.53, Al10 1.99"}, "bader_charges_e": {"N7": -2.15, "Al10": 2.37, "Zn97": 0.8, "C98": -0.54, "sum over the atoms from the gas": -0.26}, "gap_eV": {"r²SCAN+rVV10": 3.1, "HSE06-D3(BJ)": 3.88}, "dipole_e_Å": 0.91, "other_bonds_since_the_reactants": "Al13–Zn97 formed"}]}, "structures": {"about": "Positions in Å of the reacting groups and the atoms that hold them, with the vacuum along +z. The slab is periodic in its plane, so two bonded atoms may be printed a cell apart. The minima and saddles are r²SCAN+rVV10's.", "the path's start": "Al5 4.64 2.59 13.33; N7 4.48 4.36 13.51; Al10 6.12 5.08 13.34; N12 6.27 6.85 13.50; Al13 4.64 7.57 13.33; N24 7.16 4.39 11.97; Al25 3.57 4.98 12.01; Zn97 4.77 5.02 17.07; C98 6.42 3.99 17.05; C99 6.75 3.42 18.44; H100 7.69 2.85 18.44; H101 6.85 4.21 19.19; H102 5.96 2.74 18.79; H103 6.37 3.18 16.31; H104 7.25 4.64 16.72; C105 3.18 6.04 17.46; C106 2.97 6.23 18.97; H107 2.07 6.81 19.20; H108 2.88 5.28 19.50; H109 3.81 6.77 19.43; H110 3.22 7.01 16.96; H111 2.30 5.53 17.03", "the path's end": "Al5 4.64 2.56 13.31; N7 4.47 4.36 13.53; Al10 6.36 5.01 13.61; N12 6.22 6.84 13.46; Al13 4.63 7.61 13.32; N24 7.16 4.39 11.98; Al25 3.59 4.99 11.96; Zn97 3.92 5.42 14.95; C98 7.07 4.44 15.38; C99 6.03 4.00 16.42; H100 6.45 3.76 17.40; H101 5.28 4.79 16.63; H102 5.48 3.11 16.09; H103 7.77 3.61 15.24; H104 7.66 5.27 15.79; C105 3.38 6.95 16.01; C106 4.48 7.56 16.89; H107 4.10 8.43 17.43; H108 4.85 6.84 17.63; H109 5.34 7.88 16.29; H110 2.94 7.71 15.35; H111 2.53 6.60 16.61"}, "run_times": ["relaxations with the learned potential PET-MAD and D3(BJ) (96 atoms): 29 s on 8 vCPUs (Intel Xeon).", "search for the step's paths with the learned potential PET-MAD and D3(BJ) (111 atoms): 4,841 s on 16 vCPUs (Intel Xeon).", "r²SCAN+rVV10 relaxation in VASP, with the learned potential PET-MAD choosing the steps, 6 runs (96 to 111 atoms): 414 to 2,166 s each on 32 vCPUs (AMD EPYC, Intel Xeon).", "r²SCAN+rVV10 single point in VASP, after a rough start in RPBE, 11 runs (96 to 111 atoms): 192 to 426 s each on 32 vCPUs (AMD EPYC, Intel Xeon).", "r²SCAN+rVV10 relaxation of a molecule in VASP, with the learned potential PET-MAD choosing the steps, 2 runs (15 atoms): 223 to 4,083 s each on 8 vCPUs (AMD EPYC).", "r²SCAN+rVV10 single point of a molecule in VASP, after a rough start in RPBE (15 atoms): 162 s on 8 vCPUs (AMD EPYC).", "r²SCAN+rVV10 search for saddles and their ends in VASP, with the learned potential PET-MAD choosing the steps, 2 runs (111 atoms): 3,903 to 17,126 s each on 32 vCPUs (AMD EPYC, Intel Xeon).", "rev-vdW-DF2 single point of a molecule in VASP, after a rough start in RPBE (15 atoms): 94 s on 8 vCPUs (AMD EPYC).", "RPBE single point of a molecule in VASP, after a rough start in RPBE (15 atoms): 50 s on 8 vCPUs (Intel Xeon).", "HSE06-D3(BJ) single point of a molecule in VASP, after a rough start in RPBE (15 atoms): 84 s on 8 vCPUs (AMD EPYC).", "rev-vdW-DF2 single point in VASP, after a rough start in RPBE, 6 runs (96 to 111 atoms): 305 to 438 s each on 16 vCPUs (AMD EPYC, Intel Xeon).", "RPBE single point in VASP, after a rough start in RPBE, 6 runs (96 to 111 atoms): 208 to 336 s each on 16 vCPUs (AMD EPYC, Intel Xeon).", "HSE06-D3(BJ) single point in VASP, after a rough start in RPBE, 6 runs (96 to 111 atoms): 1,229 to 2,395 s each on 32 vCPUs (AMD EPYC, Intel Xeon).", "r²SCAN+rVV10 force constants by finite differences in VASP, 5 runs (96 to 111 atoms): 2,807 to 15,151 s each on 32 vCPUs (AMD EPYC, Intel Xeon).", "r²SCAN+rVV10 force constants by finite differences in VASP (15 atoms): 4,664 s on 8 vCPUs (AMD EPYC).", "search for the lowest product with the learned potential PET-MAD and D3(BJ) (111 atoms): 239 s on 16 vCPUs (Intel Xeon)."]}